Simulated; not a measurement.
{"formula": "C14H15NO", "space_group": "Pc", "property": "spin–orbit splittings at the band edges", "method": {"name": "r²SCAN with spin–orbit coupling", "program": "dft", "known_error": "In our tests on 11 semiconductors with no atom heavier than tellurium, r²SCAN's split-off energies were typically 5% under the measured ones (in Carrier and Wei, arXiv:cond-mat/0403409), while its gaps are usually too narrow, and its spin splittings have had only one test against measurement (Sakano et al., arXiv:1205.3005)."}, "notes": ["The bands, and so the gap, were made self-consistent with spin–orbit coupling, with no atom moved.", "The remaining notes are on the crystal's structure and ground state.", "In a crystal of molecules, the gap in r²SCAN+rVV10 was typically 35 to 45% narrower than by G₀W₀ in our tests."], "structure": {"cell": {"a": 13.452, "b": 5.182, "c": 7.972, "beta": 106.24}, "sites": [["C", "2a", 0, 0.0313, 0], ["C", "2a", 0.0052, 0.4149, 0.173], ["C", "2a", 0.0546, 0.1985, 0.1303], ["C", "2a", 0.339, 0.2698, 0.69], ["C", "2a", 0.3883, 0.4472, 0.8178], ["C", "2a", 0.3958, 0.0651, 0.6505], ["C", "2a", 0.4925, 0.4193, 0.9053], ["C", "2a", 0.4999, 0.0393, 0.739], ["C", "2a", 0.5501, 0.2141, 0.868], ["C", "2a", 0.6633, 0.184, 0.959], ["C", "2a", 0.7326, 0.337, 0.8699], ["C", "2a", 0.8456, 0.2934, 0.9568], ["C", "2a", 0.8967, 0.0789, 0.9151], ["C", "2a", 0.9017, 0.4596, 0.0863], ["H", "2a", 0.0375, 0.1375, 0.4662], ["H", "2a", 0.0471, 0.4526, 0.7737], ["H", "2a", 0.1794, -0.0127, 0.1796], ["H", "2a", 0.2024, 0.4617, 0.6287], ["H", "2a", 0.212, 0.2477, 0.4778], ["H", "2a", 0.3451, 0.3908, 0.3473], ["H", "2a", 0.3587, 0.0758, 0.0519], ["H", "2a", 0.5288, 0.4404, 0.5051], ["H", "2a", 0.5423, 0.1237, 0.2087], ["H", "2a", 0.6805, 0.2476, 0.0951], ["H", "2a", 0.6849, -0.0202, 0.9617], ["H", "2a", 0.7131, 0.2793, 0.7323], ["H", "2a", 0.7139, 0.4575, 0.3725], ["H", "2a", 0.856, 0.0543, 0.3136], ["H", "2a", 0.8646, 0.3702, 0.62], ["O", "2a", 0.1562, 0.1566, 0.2176], ["N", "2a", 0.2314, 0.2872, 0.6083]], "relaxed_in": "r²SCAN+rVV10", "starting_structure": "a measured one from the Crystallography Open Database"}, "values": {"r²SCAN_gap_without_the_coupling_eV": 3.62, "r²SCAN_gap_with_the_coupling_eV": 3.62, "valence_top_at": "Γ", "conduction_bottom_at": "Γ", "valence_spin_splitting_meV": 0, "valence_spin_splitting_coefficient_α_eV_Å": "under 0.05", "conduction_spin_splitting_meV": 0, "conduction_spin_splitting_coefficient_α_eV_Å": "under 0.05"}, "ground_state": {"method": "r²SCAN+rVV10", "program": "dft", "energy_above_hull_meV_per_atom": 130, "magnetic_order": "none"}, "notes_on_the_results": {"notes": ["Without the coupling, neither edge is a threefold level that lies clear of the other bands, so no split-off energy is given.", "Spins at the valence edge: the band's two branches lie within 1 meV of each other. Near Γ they have no splitting that is linear in k, or one with a coefficient under 0.05 eV Å.", "Spins at the conduction edge: the band's two branches lie within 1 meV of each other. Near Γ they have no splitting that is linear in k, or one with a coefficient under 0.05 eV Å.", "The remaining notes are on the crystal's structure and ground state.", "Its volume ends 5% smaller than in the measured structure from which it began. The calculation leaves out thermal and zero-point expansion."]}, "run_times": {"this_property": ["r²SCAN single point, 2 runs (62 atoms): 10 s (18 k-points) and 31 s (80 k-points) on 16 vCPUs (Intel Xeon).", "r²SCAN single point with band energies, 2 runs (62 atoms, 18 k-points): 26 s (bands at 11 k-points) and 40 s (bands at 55 k-points) on 16 vCPUs (Intel Xeon).", "r²SCAN+SOC single point with band energies (62 atoms, 18 k-points, with a search for the band edges over many further k-points): 2.2 min on 16 vCPUs (Intel Xeon).", "Together these used 64 vCPU-minutes."]}}